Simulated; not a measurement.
{"formula": "SrAcScO4", "space_group": "I4mm", "property": "relaxed structure and formation energy", "method": {"name": "r²SCAN", "program": "dft", "known_error": "On oxides and halides in our tests, it missed measured formation enthalpies by 0.07 eV per atom and volumes by 1% on average."}, "notes": ["A learned potential took the relaxation's first steps, and DFT finished it. No distortion of lower symmetry was looked for, except any that an order of spins or orbitals brings, so the crystal may be unstable against one.", "The values with spin–orbit coupling rest on a further run, with no atom moved. All the others leave it out.", "The hull is built from a list of measured and predicted phases of these elements, in the same method. Most of those were relaxed by a learned potential and then loosely by DFT, which in a few left the potential's cell as it was.", "In our tests the cohesive energies of 22 transition metals missed by 0.4 eV per atom on average, and a compound carries its elements' errors in proportion.", "A label such as O1 counts that element's sites, in the structure's order.", "The formation energy is relative to fcc Sr (ferromagnetic in r²SCAN, unlike the real metal; the moments lower that metal by about 8 meV per Sr atom), hcp Sc (ferromagnetic in r²SCAN, unlike the real metal; the moments lower that metal by about 40 meV per Sc atom), fcc Ac and O₂ molecules.", "Our list of phases has no other structure of this formula, so none was compared.", "Actinium has no stable isotope, so this crystal is radioactive.", "The gap in r²SCAN is typically 20 to 30% too narrow, by our tests."], "values": {"formation_energy_eV_per_atom": -3.549, "energy_above_hull_meV_per_atom": 32, "cohesive_energy_eV_per_atom": 6.51, "band_gap_eV": 3.93, "gap_is_direct": false, "least_direct_gap_eV": 3.96, "density_g_per_cm3": 6.64, "volume_Å3_per_atom": 15.14, "magnetic_order": "none", "formation_energy_with_spin_orbit_eV_per_atom": -3.547, "band_gap_with_spin_orbit_eV": 3.88, "least_direct_gap_with_spin_orbit_eV": 3.9, "dimensions_of_bonding": 3, "is_polar": true, "nearest_neighbours_Å": {"Sc–O": 2.03, "Sr–O": 2.42, "Ac–O": 2.44}, "neighbours": {"Sr": "9 O (1 at 2.42, 4 at 2.79 and 4 at 2.89 Å)", "Sc": "6 O (4 at 2.03, 1 at 2.09 and 1 at 2.29 Å) [ScO₆ octahedron, uneven bonds, angles 85 to 95°]", "Ac": "9 O (1 at 2.44, 4 at 2.69 and 4 at 2.89 Å)", "O1": "1 Sc at 2.29 Å, 1 Sr at 2.42 Å and 4 Ac at 2.89 Å", "O2": "1 Sc at 2.09 Å, 1 Ac at 2.44 Å and 4 Sr at 2.89 Å", "O3": "2 Sc at 2.03 Å (170° apart), 2 Ac at 2.69 Å and 2 Sr at 2.79 Å"}, "shortest_distances_of_other_pairs_Å": {"Sr–Sc": 3.35, "Sc–Ac": 3.45, "Sr–Ac": 3.68}, "lowest_mixture_of_other_formulas": [{"formula": "AcScO3", "space_group": "Pnma", "share_of_atoms": 0.714, "formation_energy_eV_per_atom": -3.823, "structure_is_by_analogy": true}, {"formula": "SrO", "space_group": "Fm-3m", "share_of_atoms": 0.286, "formation_energy_eV_per_atom": -2.976, "structure_is_from": "the Materials Project"}], "energy_above_that_mixture_meV_per_atom": 32}, "structure": {"cell": {"a": 4.051, "c": 12.913}, "sites": [["Sr", "2a", 0, 0, 0], ["Sc", "2a", 0, 0, 0.3649], ["Ac", "2a", 0, 0, 0.7153], ["O", "2a", 0, 0, 0.1873], ["O", "2a", 0, 0, 0.5267], ["O", "4b", 0, 0.5, 0.3518]], "relaxed_in": "r²SCAN", "before_relaxation": {"source": "a calculated one from the Alexandria database", "space_group": "I4mm", "cell": {"a": 4.081, "c": 12.979}, "sites": [["Sr", "2a", 0, 0, 0], ["Sc", "2a", 0, 0, 0.3636], ["Ac", "2a", 0, 0, 0.7145], ["O", "2a", 0, 0, 0.1858], ["O", "2a", 0, 0, 0.5262], ["O", "4b", 0, 0.5, 0.3498]]}}, "notes_on_the_results": {"notes": ["Through its 9 O, Sr shares faces with 4 Sr, 4 Sc and 1 Ac, edges with 4 Ac, and corners with 4 Sr, 1 Sc and 4 Ac. Through its 6 O, Sc shares faces with 4 Sr and 4 Ac, and corners with 1 Sr, 4 Sc (Sc–O–Sc 170°) and 1 Ac. Through its 9 O, Ac shares faces with 1 Sr, 4 Sc and 4 Ac, edges with 4 Sr, and corners with 4 Sr, 1 Sc and 4 Ac.", "No moments survive from a start with parallel spins.", "The band gap is indirect, from a point near k = (0.2, 0, 0) to the zone-boundary point k = (0, 0, 1). The least direct gap lies at the zone-boundary point k = (0, 0, 1). Here k is in the reciprocal axes of the conventional cell."]}, "run_times": {"relaxation_and_ground_state": ["The learned potential PET-MAD, first guess at the structure, which DFT may not use (7 atoms): 15 s on 4 vCPUs (AMD EPYC).", "r²SCAN single point, 3 runs (7 atoms): from 9 s (75 k-points) to 31 s (100 k-points, spin-polarised) on 4 vCPUs (Intel Xeon), summing to 55 s.", "r²SCAN relaxation (7 atoms, 100 k-points, 8 steps): 69 s on 4 vCPUs (Intel Xeon).", "r²SCAN single point with band energies, 2 runs (7 atoms, 100 k-points): 15 s (bands at 17 k-points) and 22 s (bands at 61 k-points) on 4 vCPUs (Intel Xeon).", "r²SCAN+SOC single point with band energies (7 atoms, 75 k-points, bands at 8 k-points): 43 s on 4 vCPUs (Intel Xeon).", "Together these used 15 vCPU-minutes."]}}